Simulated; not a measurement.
{"formula": "Cs2SnF6", "space_group": "P-3m1", "property": "lattice thermal conductivity", "of": {"temperature_K": 600}, "method": {"name": "the phonons' Boltzmann equation with three-phonon, four-phonon and isotope scattering, and wave-like tunnelling between branches, on forces from r²SCAN", "program": "The DFT code, phono3py 4.13 and FourPhonon 1.3, with our own scripts for the force constants", "known_error": "In our tests near 300 K, some in PBEsol, crystals that were too anharmonic for this method or had imaginary modes came out at 0.3 to 4 times the measured value."}, "notes": ["The crystal is taken as perfectly ordered, and any mixing of its elements on one kind of site, as in a solid solution, would usually lower the conductivity, and greatly if their masses differ widely.", "Wavevectors q are in the reciprocal axes of the conventional cell.", "The values leave out spin–orbit coupling.", "The remaining notes are on the crystal's structure and ground state.", "The gap of a halide in r²SCAN is typically 25 to 35% too narrow, by our tests."], "caution": "Some of these results are doubtful; see the notes after them.", "structure": {"cell": {"a": 6.328, "c": 4.998}, "sites": [["Cs", "2d", "1/3", "2/3", 0.3019], ["Sn", "1a", 0, 0, 0], ["F", "6i", 0.1504, 0.8496, 0.7809]], "relaxed_in": "r²SCAN", "starting_structure": "a calculated one from the Materials Project"}, "values": {"conductivity_W_per_m_K": null}, "ground_state": {"method": "r²SCAN", "program": "dft", "energy_above_hull_meV_per_atom": 0, "magnetic_order": "none"}, "notes_on_the_results": {"notes": ["The conductivity isn't settled, since in displacements as large as thermal motion's at 600 K the cubic forces are 30.5% of the harmonic ones, and we trust force constants of the lattice at rest only up to 30%. The fitted force constants give no imaginary phonon.", "Its phonons' widths are on average 23.7% of their frequencies, counting none as over 100%, where we trust this perturbation theory only up to 8%. Without four-phonon scattering, whose calculated rates are unsure once they are so high, the mean width would be 5.0%. The solution itself came to 0.57 W/(m K), as a mean over directions. That and the figures below may be far off, and count as no values. In our tests, crystals that were too anharmonic mostly came out at 0.4 to 0.9 times their measured conductivities, but CuI at 4 times. The force constants were fitted to the forces in 100 randomly displaced supercells, with Born charges found by perturbation theory with r²SCAN.", "By direction, the solution came to 0.62 W/(m K) in the plane of a and b, and 0.46 along c.", "The heat capacity is 2.07 MJ/(m³ K). In displacements as large as classical thermal motion's, the cubic forces are 31% of the harmonic ones. The strongest bonds set that figure, which says little of a loosely held atom. Over all the modes, most of which carry little heat, the phonons' widths are on average 23.7% of their frequencies, and would be 5.0% without four-phonon scattering. Four-phonon collisions make 35% of the scattering of those that carry the heat.", "Half of the heat is carried by phonons below 38 cm⁻¹, and nine tenths below 89, in a spectrum that reaches 576 and whose widest gap runs from 279 to 451. Half is carried by free paths of over 2.7 nm, in modes that hold 1.7% of the heat capacity. Half is carried by phonons that are faster than 1.6 km/s, and half by those that live longer than 1.6 ps. These medians follow whichever modes still carry the heat, so more scattering can raise them.", "By frequency, in steps of 50 cm⁻¹ from zero, the shares of the heat are 69, 22, 1, 1, 2 and 3%, with 2% above 300. By branch, counted from the lowest at each wavevector, the first 6 carry 22, 25, 27, 4, 4 and 4%, and the other 21 together 13%.", "These are the 8 modes with the largest shares of the heat on this mesh of 1,053 wavevectors, each with its number of equivalent wavevectors, its frequency, speed and lifetime, and their joint share: branch 3 at q = (1/9, 0, 0), ×6, 21 cm⁻¹, 3.1 km/s, 6.3 ps, 5.5%; branch 1 at q = (1/9, 0, 0), ×6, 11 cm⁻¹, 1.7 km/s, 9.6 ps, 2.5%; branch 3 at q = (1/9, 0, 1/13), ×6, 24 cm⁻¹, 2.7 km/s, 3.7 ps, 2.1%; branch 3 at q = (0, 1/9, 1/13), ×6, 26 cm⁻¹, 3.0 km/s, 2.9 ps, 1.9%; branch 3 at q = (1/9, 1/9, 0), ×6, 35 cm⁻¹, 2.9 km/s, 3.1 ps, 1.7%; branch 3 at q = (1/9, 1/9, 1/13), ×12, 38 cm⁻¹, 2.8 km/s, 1.8 ps, 1.6%; branch 2 at q = (1/9, 0, 0), ×6, 11 cm⁻¹, 1.7 km/s, 6.2 ps, 1.6%; branch 3 at q = (0, 0, 1/13), ×2, 13 cm⁻¹, 2.6 km/s, 10 ps, 1.6%. The modes nearest Γ also stand for the longer waves that the mesh misses, so their shares, and those of the lowest frequencies, depend on the mesh. The four-phonon rates are sampled at random, so the lifetime and share of a mode that is scattered mostly that way can be far off.", "It would be 54% higher without four-phonon scattering, the same with one isotope of each element, and the same by relaxation times, which treat every collision as resisting the flow. Tunnelling between modes gives 49% of it, or 0.28 W/(m K), which is left out of the shares of the heat above. Our own correction for the longest sound waves, which phono3py's mesh samples poorly, gives 5% of the conductivity. In grains of 100 nm, whose walls scatter every phonon, it is 0.55 W/(m K), or 96% as much. That includes 0.28 W/(m K) of tunnelling, which was calculated again with the walls' scattering added to the modes' widths. Of the heat in those grains, tunnelling aside, half is carried below 39 cm⁻¹ and nine tenths below 94, and the lowest three branches carry 73%. With tunnelling, the conductivity within such a grain is 0.60 W/(m K) along a, 0.60 along b and 0.45 along c. Tunnelling isn't calculated again for the mean values without four-phonon scattering and with one isotope of each element, but is held at 0.28 W/(m K).", "By the fitted force constants, the lowest optical mode at Γ is 57 cm⁻¹, moving the atoms mostly along c, with 100% of its kinetic energy on Cs; and the lowest mode of the waves that double the cell, at M, is 42 cm⁻¹, moving the atoms mostly perpendicular to c, with 40% of its kinetic energy on Cs, 33% on Sn and 27% on F. A mode can be low because its atoms are heavy, so these shares needn't show which atom is held most loosely.", "At 600 K its phonons are strongly damped. Heat then also shifts their frequencies, which is left out, and can change the value by a third or more.", "A separate calculation of its harmonic spectrum, by frozen waves, found no imaginary mode at its own wavevectors.", "The remaining notes are on the crystal's structure and ground state.", "Learned potentials relaxed some other structures of this formula and put them higher, and DFT didn't calculate them, so one may still be lower."]}, "run_times": {"this_property": ["Drawing of randomly displaced supercells: 1 s on 4 vCPUs (AMD EPYC).", "r²SCAN single point, 102 runs: from 8 s (27 atoms, 4 k-points) to 24 s (45 atoms, 6 k-points) on 4 vCPUs (AMD EPYC), summing to 24 min.", "r²SCAN single point, 2 runs (45 atoms, 9 k-points): 7 s each on 16 vCPUs (AMD EPYC).", "r²SCAN DFPT permittivity and Born charges with their ground state (9 atoms, 80 k-points, further k-points of its own for the field's response): 13 s on 4 vCPUs (Intel Xeon 6975P-C).", "phono3py and FourPhonon, phonon Boltzmann transport with three-phonon scattering and randomly sampled four-phonon processes, after a fit of force constants to given forces (9 atoms, 1,053 three-phonon q-points): 4.3 min on 16 vCPUs (AMD EPYC).", "Together these used 2.8 vCPU-hours."]}}